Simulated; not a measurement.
{"material": "ErPt₂ on SiGe(110)", "family": "metallic compounds on silicon and germanium", "design": {"semiconductor": "SiGe", "face": "(110)", "contact": "ErPt2"}, "name": "ErPt₂ on SiGe(110)", "semiconductor": "SiGe", "semiconductor_face": "(110)", "contact": "ErPt2", "contact_structure": "relaxed from COD 1524291", "contact_space_group": "Fd-3m", "spin": "none, so any magnetic order is left out", "terminating_element": null, "segregated_element": null, "method": "Periodic cells of alternating semiconductor and contact, each with two interfaces and its own orientation of the contact, which takes the strain. The learned potential PET-MAD chose each cell's endings and arrangement. Our DFT code then relaxed all but the semiconductor's middle in r²SCAN (PAW, 480 eV). A barrier joins r²SCAN's Fermi level to the bulk's HSE06 band edges through the electrostatic potential in that middle, with spin–orbit coupling in the valence edge. It and the interface energy are means of the cell's two interfaces. The interface energy is against the bulk semiconductor and the strained contact, whose strain energy is the learned potential's, at the chemical potentials given, which are in the middle of any range that is left free, and against the pure element for any added atoms. That with no reservoir has each cell at the potentials that favour it least, of those that the two crystals allow. A relaxation has settled once its forces are under 0.12 eV/Å and the next step promises under 0.03 eV, or once they are under 0.35 eV/Å and two steps have gained under 0.03 eV.", "check_against_measurements": {"summary": "This method failed its comparison with measurements on such contacts. Against published barriers of 12 compound contacts on Si and Ge, half of them sputtered nitrides and most with one reading, it was 0.30 eV off (root mean square). The difference between two contacts was 0.36 eV off, which is worse than the 0.26 eV of predicting none, and had the right sign in only 7 of 18 pairs that differ by 0.2 eV or more. Three of the nitrides, including the worst miss, had an amorphous layer at the interface, which the calculation lacks, but it fails without them too. SiGe and interface energies are unchecked. So these values are this method's, and aren't known to be a real contact's.", "properties": {}}, "known_limit": "Where our DFT code holds a lanthanide's 4f shell in the core, it uses pslibrary's PAW files with an added f projector. That projector was set by agreement with VASP, so a repeat in VASP isn't wholly independent.", "notes": ["the 4f electrons of Er are held in the core, as for a trivalent atom", "every interface is clean and at 0 K; the search lets the outer 3 to 4 Å of each crystal mix, which for a reactive metal can take up most or all of the contact, as that may be only 11 Å thick", "the search is short and can miss the lowest arrangement, and the barriers have no image lowering or band bending", "the k-mesh is shifted to leave out the zone's centre, so states at a band's very edge aren't sampled; a negative barrier means that the Fermi level lies in the band, and its size is rough", "VASP supplied the band edges' small steps from the k-mesh to the true extrema, and the spin–orbit shift", "the learned potential was given Y in place of Er", "SiGe is an ordered crystal, which stands for the alloy with equal parts"], "caution": "Some of these results are doubtful; see the notes after them.", "electron_barrier_eV": 0.74, "hole_barrier_eV": 0.3, "hse06_band_gap_eV": 1.03, "interface_energy_J_per_m2": 0.36, "interface_energy_with_no_reservoir_J_per_m2": 0.41, "values_are": "means over the cells", "cells_without_a_result": 0, "barrier_standard_error_eV": 0.08, "barrier_standard_error_is": "from the 0.14 eV by which such a contact's cells usually scatter", "chemical_potentials_against_the_elements_eV": {"Si": 0.01, "Ge": 0.01, "Er": -1.82, "Pt": -0.91}, "cells": [{"contact_face": "(100)", "contact_strains_percent": [3.2, -2.7], "area_angstrom2": 87.0, "formula": "Er22Ge50Pt44Si51", "electron_barrier_eV": 0.73, "hole_barrier_eV": 0.31, "interface_energy_J_per_m2": 0.29, "rough_electron_barriers_at_the_semiconductors_upper_and_lower_faces_from_the_field_in_its_middle_eV": [0.8, 0.65], "k_mesh": [4, 2, 1], "largest_force_eV_per_angstrom": 0.062, "relaxation_settled": true, "thickest_mixed_layer_angstrom": 2.7, "contact_atoms": 66, "contact_atoms_over_3.6_angstrom_from_the_semiconductors": 32, "structure_from_the_learned_potential": {"lattice_angstrom": [[-7.841, 0.0, 0.0], [-3.921, -11.089, 0.0], [0.852, 2.749, 38.69]], "species": ["Er", "Er", "Er", "Pt", "Pt", "Pt", "Pt", "Pt", "Pt", "Er", "Er", "Er", "Ge", "Pt", "Pt", "Pt", "Pt", "Ge", "Pt", "Ge", "Si", "Ge", "Si", "Si", "Pt", "Si", "Pt", "Er", "Ge", "Si", "Si", "Si", "Ge", "Ge", "Si", "Ge", "Si", "Ge", "Si", "Ge", "Si", "Si", "Ge", "Ge", "Si", "Si", "Si", "Si", "Ge", "Ge", "Ge", "Ge", "Si", "Si", "Si", "Si", "Ge", "Ge", "Ge", "Ge", "Si", "Si", "Si", "Si", "Ge", "Ge", "Ge", "Ge", "Si", "Si", "Si", "Si", "Ge", "Ge", "Ge", "Ge", "Si", "Si", "Si", "Si", "Ge", "Ge", "Ge", "Ge", "Si", "Si", "Si", "Si", "Ge", "Ge", "Ge", "Ge", "Si", "Si", "Si", "Si", "Ge", "Ge", "Ge", "Ge", "Ge", "Si", "Si", "Si", "Ge", "Ge", "Ge", "Si", "Si", "Ge", "Si", "Ge", "Ge", "Si", "Ge", "Si", "Ge", "Pt", "Ge", "Si", "Pt", "Si", "Er", "Er", "Er", "Pt", "Pt", "Pt", "Si", "Pt", "Pt", "Er", "Er", "Er", "Pt", "Pt", "Pt", "Pt", "Pt", "Pt", "Er", "Er", "Er", "Pt", "Pt", "Pt", "Pt", "Pt", "Pt", "Er", "Er", "Er", "Pt", "Pt", "Pt", "Pt", "Pt", "Pt", "Er", "Er", "Er", "Pt", "Pt", "Pt", "Pt", "Pt", "Pt"], "cartesian_positions_angstrom": [[-9.132, -5.933, -16.502], [-5.325, -9.77, -16.393], [-5.067, -2.219, -16.243], [-8.016, -1.419, -15.592], [-2.217, -3.301, -15.546], [-8.356, -8.524, -15.66], [-10.039, -10.635, -15.511], [-6.139, -6.93, -15.417], [-4.142, -5.13, -15.414], [-3.332, -7.887, -14.426], [-7.329, -3.921, -14.22], [-2.68, -0.932, -13.875], [-7.981, -6.977, -13.648], [-6.51, -9.138, -13.694], [-1.999, -5.205, -13.527], [-4.101, -10.688, -13.529], [-6.051, -1.454, -13.455], [-8.866, -9.991, -13.401], [-4.033, -3.365, -13.292], [-5.279, -5.729, -13.12], [-2.061, -3.327, -11.968], [-8.135, -1.609, -11.956], [-4.893, -9.178, -11.986], [-9.442, -6.531, -11.616], [-3.963, -7.074, -11.548], [-4.979, -2.227, -11.445], [-9.567, -10.79, -11.145], [-7.436, -8.353, -10.91], [-10.341, -8.678, -10.25], [-3.756, -0.521, -10.044], [-7.915, -5.446, -9.948], [-7.559, -0.442, -9.892], [-5.865, -3.957, -9.868], [-5.606, -10.19, -9.801], [-4.018, -5.493, -9.762], [-2.054, -4.096, -9.68], [-5.844, -8.408, -7.97], [-7.81, -6.898, -7.952], [-9.867, -8.174, -7.928], [-3.924, -1.396, -7.814], [-5.84, -2.84, -7.758], [-1.94, -2.724, -7.76], [-3.994, -6.841, -7.788], [-7.749, -1.464, -7.752], [-7.809, -5.585, -5.909], [-3.922, -5.536, -5.824], [-3.946, 0.026, -5.898], [0.004, 0.032, -5.89], [-9.81, -9.647, -5.962], [-5.902, -9.691, -5.916], [-5.868, -4.196, -5.821], [-1.934, -4.19, -5.868], [-5.881, -2.772, -3.921], [-1.96, -2.772, -3.921], [-5.881, -8.317, -3.921], [-9.802, -8.317, -3.921], [-7.841, -6.931, -3.921], [-3.921, -6.931, -3.921], [-3.921, -1.386, -3.921], [-7.841, -1.386, -3.921], [-3.921, 0.0, -1.96], [0.0, 0.0, -1.96], [-3.921, -5.545, -1.96], [-7.841, -5.545, -1.96], [-5.881, -4.158, -1.96], [-1.96, -4.158, -1.96], [-5.881, -9.703, -1.96], [-9.802, -9.703, -1.96], [-5.881, -8.317, 0.0], [-9.802, -8.317, 0.0], [-1.96, -2.772, 0.0], [-5.881, -2.772, 0.0], [-3.921, -1.386, 0.0], [-7.841, -1.386, 0.0], [-3.921, -6.931, 0.0], [-7.841, -6.931, 0.0], [-3.921, -5.545, 1.96], [-7.841, -5.545, 1.96], [0.0, 0.0, 1.96], [-3.921, 0.0, 1.96], [-5.881, -9.703, 1.96], [-9.802, -9.703, 1.96], [-1.96, -4.158, 1.96], [-5.881, -4.158, 1.96], [-1.96, -2.772, 3.921], [-5.881, -2.772, 3.921], [-9.802, -8.317, 3.921], [-5.881, -8.317, 3.921], [-3.921, -6.931, 3.921], [-7.841, -6.931, 3.921], [-7.841, -1.386, 3.921], [-3.921, -1.386, 3.921], [-0.012, -0.014, 5.892], [-3.943, -0.022, 5.923], [-7.827, -5.541, 5.86], [-3.919, -5.541, 5.897], [-1.949, -4.133, 5.916], [-5.869, -4.147, 5.885], [-9.829, -9.717, 5.865], [-5.888, -9.74, 5.869], [-7.819, -7.054, 7.707], [-5.904, -2.727, 7.832], [-9.85, -8.314, 7.802], [-1.932, -2.693, 7.875], [-3.992, -6.926, 7.868], [-3.913, -1.342, 7.958], [-7.806, -1.299, 7.916], [-5.85, -8.436, 7.874], [-7.97, -5.664, 9.591], [-2.068, -4.23, 9.683], [-4.137, -5.399, 9.758], [-6.187, -3.958, 9.851], [-9.67, -9.583, 9.818], [-3.879, 0.027, 10.004], [-5.673, -9.746, 9.932], [-7.596, -0.273, 10.134], [-8.528, -7.354, 11.253], [-7.238, -2.48, 11.752], [-3.676, -6.4, 11.855], [-5.538, -8.285, 11.925], [-4.939, -0.714, 12.017], [-1.478, -3.891, 11.981], [-1.943, -0.907, 12.225], [-6.453, -5.187, 12.474], [-10.364, -9.155, 12.666], [-9.274, -5.986, 13.283], [-3.505, -4.178, 13.425], [-7.383, -7.964, 13.388], [-5.262, -2.478, 13.627], [-5.229, -9.676, 13.797], [-7.035, -0.723, 13.868], [-8.111, -10.714, 14.596], [-8.387, -3.235, 14.634], [-4.432, -6.977, 14.625], [-5.59, -4.179, 15.314], [-9.41, -7.938, 15.314], [-1.47, -0.6, 15.485], [-3.524, -2.382, 15.518], [-7.439, -6.13, 15.454], [-11.203, -9.901, 15.725], [-2.44, -5.154, 16.426], [-6.297, -1.414, 16.602], [-6.378, -8.773, 16.569], [-5.407, -6.039, 17.328], [-1.487, -2.364, 17.502], [-9.156, -9.584, 17.474], [-3.369, -7.838, 17.403], [-7.4, -4.234, 17.38], [-3.398, -0.479, 17.431], [-4.347, -3.26, 18.369], [-4.414, -10.648, 18.428], [-8.325, -6.892, 18.439], [-5.293, -7.859, 19.354], [-9.222, -4.171, 19.446], [-5.33, -0.436, 19.373], [-3.458, -5.896, 19.229], [-7.194, -2.388, 19.318], [-7.228, -9.74, 19.402], [-6.286, -5.043, 20.311], [-2.48, -1.372, 20.331], [-10.24, -8.811, 20.324], [-9.541, -6.089, 21.264], [-5.376, -2.148, 21.456], [-5.414, -9.61, 21.424], [-7.36, -7.714, 21.144], [-3.484, -4.086, 21.212], [-7.431, -0.427, 21.11]]}, "structure_relaxed_in_r2scan": {"lattice_angstrom": [[-7.841, 0.0, 0.0], [-3.921, -11.089, 0.0], [0.863, 2.744, 38.528]], "species": ["Er", "Er", "Er", "Pt", "Pt", "Pt", "Pt", "Pt", "Pt", "Er", "Er", "Er", "Ge", "Pt", "Pt", "Pt", "Pt", "Ge", "Pt", "Ge", "Si", "Ge", "Si", "Si", "Pt", "Si", "Pt", "Er", "Ge", "Si", "Si", "Si", "Ge", "Ge", "Si", "Ge", "Si", "Ge", "Si", "Ge", "Si", "Si", "Ge", "Ge", "Si", "Si", "Si", "Si", "Ge", "Ge", "Ge", "Ge", "Si", "Si", "Si", "Si", "Ge", "Ge", "Ge", "Ge", "Si", "Si", "Si", "Si", "Ge", "Ge", "Ge", "Ge", "Si", "Si", "Si", "Si", "Ge", "Ge", "Ge", "Ge", "Si", "Si", "Si", "Si", "Ge", "Ge", "Ge", "Ge", "Si", "Si", "Si", "Si", "Ge", "Ge", "Ge", "Ge", "Si", "Si", "Si", "Si", "Ge", "Ge", "Ge", "Ge", "Ge", "Si", "Si", "Si", "Ge", "Ge", "Ge", "Si", "Si", "Ge", "Si", "Ge", "Ge", "Si", "Ge", "Si", "Ge", "Pt", "Ge", "Si", "Pt", "Si", "Er", "Er", "Er", "Pt", "Pt", "Pt", "Si", "Pt", "Pt", "Er", "Er", "Er", "Pt", "Pt", "Pt", "Pt", "Pt", "Pt", "Er", "Er", "Er", "Pt", "Pt", "Pt", "Pt", "Pt", "Pt", "Er", "Er", "Er", "Pt", "Pt", "Pt", "Pt", "Pt", "Pt", "Er", "Er", "Er", "Pt", "Pt", "Pt", "Pt", "Pt", "Pt"], "cartesian_positions_angstrom": [[-9.182, -5.946, -16.471], [-5.327, -9.799, -16.34], [-5.023, -2.193, -16.162], [-8.064, -1.432, -15.531], [-2.237, -3.326, -15.508], [-8.434, -8.502, -15.605], [-10.075, -10.692, -15.549], [-6.214, -6.923, -15.378], [-4.117, -5.175, -15.394], [-3.351, -7.887, -14.404], [-7.305, -3.969, -14.324], [-2.603, -0.967, -13.837], [-7.993, -7.031, -13.595], [-6.474, -9.201, -13.709], [-1.968, -5.207, -13.502], [-4.054, -10.649, -13.475], [-6.116, -1.522, -13.462], [-8.822, -10.11, -13.479], [-4.03, -3.349, -13.29], [-5.252, -5.704, -13.139], [-2.066, -3.338, -11.945], [-8.166, -1.614, -11.94], [-4.91, -9.149, -11.951], [-9.391, -6.521, -11.581], [-3.945, -7.054, -11.569], [-4.971, -2.216, -11.452], [-9.585, -10.766, -11.196], [-7.504, -8.46, -10.918], [-10.335, -8.655, -10.272], [-3.785, -0.531, -10.064], [-7.9, -5.446, -9.921], [-7.574, -0.464, -9.903], [-5.856, -3.943, -9.876], [-5.611, -10.18, -9.79], [-4.017, -5.49, -9.77], [-2.055, -4.101, -9.661], [-5.849, -8.424, -7.953], [-7.804, -6.906, -7.945], [-9.866, -8.178, -7.915], [-3.938, -1.373, -7.818], [-5.84, -2.834, -7.756], [-1.943, -2.705, -7.762], [-4.009, -6.844, -7.808], [-7.748, -1.442, -7.739], [-7.812, -5.573, -5.901], [-3.924, -5.542, -5.829], [-3.946, 0.03, -5.888], [0.007, 0.035, -5.876], [-9.812, -9.645, -5.951], [-5.9, -9.697, -5.901], [-5.866, -4.193, -5.826], [-1.943, -4.179, -5.877], [-5.881, -2.772, -3.921], [-1.96, -2.772, -3.921], [-5.881, -8.317, -3.921], [-9.802, -8.317, -3.921], [-7.841, -6.931, -3.921], [-3.921, -6.931, -3.921], [-3.921, -1.386, -3.921], [-7.841, -1.386, -3.921], [-3.921, 0.0, -1.96], [0.0, 0.0, -1.96], [-3.921, -5.545, -1.96], [-7.841, -5.545, -1.96], [-5.881, -4.158, -1.96], [-1.96, -4.158, -1.96], [-5.881, -9.703, -1.96], [-9.802, -9.703, -1.96], [-5.881, -8.317, 0.0], [-9.802, -8.317, 0.0], [-1.96, -2.772, 0.0], [-5.881, -2.772, 0.0], [-3.921, -1.386, 0.0], [-7.841, -1.386, 0.0], [-3.921, -6.931, 0.0], [-7.841, -6.931, 0.0], [-3.921, -5.545, 1.96], [-7.841, -5.545, 1.96], [0.0, 0.0, 1.96], [-3.921, 0.0, 1.96], [-5.881, -9.703, 1.96], [-9.802, -9.703, 1.96], [-1.96, -4.158, 1.96], [-5.881, -4.158, 1.96], [-1.96, -2.772, 3.921], [-5.881, -2.772, 3.921], [-9.802, -8.317, 3.921], [-5.881, -8.317, 3.921], [-3.921, -6.931, 3.921], [-7.841, -6.931, 3.921], [-7.841, -1.386, 3.921], [-3.921, -1.386, 3.921], [0.007, -0.011, 5.885], [-3.931, -0.022, 5.93], [-7.815, -5.537, 5.858], [-3.911, -5.537, 5.896], [-1.943, -4.129, 5.922], [-5.858, -4.137, 5.895], [-9.814, -9.712, 5.871], [-5.874, -9.745, 5.866], [-7.786, -7.063, 7.702], [-5.894, -2.742, 7.862], [-9.83, -8.314, 7.814], [-1.916, -2.684, 7.888], [-3.964, -6.913, 7.871], [-3.909, -1.333, 7.986], [-7.786, -1.292, 7.915], [-5.816, -8.433, 7.857], [-7.927, -5.688, 9.586], [-2.003, -4.238, 9.686], [-4.085, -5.398, 9.758], [-6.143, -3.97, 9.905], [-9.694, -9.566, 9.863], [-3.849, 0.069, 10.03], [-5.639, -9.722, 9.938], [-7.615, -0.275, 10.149], [-8.568, -7.356, 11.243], [-7.207, -2.513, 11.78], [-3.712, -6.362, 11.879], [-5.477, -8.267, 11.93], [-4.909, -0.654, 12.049], [-1.528, -3.86, 12.004], [-1.901, -0.907, 12.265], [-6.537, -5.218, 12.541], [-10.344, -9.147, 12.731], [-9.323, -6.0, 13.269], [-3.547, -4.179, 13.461], [-7.37, -7.979, 13.347], [-5.317, -2.495, 13.568], [-5.231, -9.663, 13.78], [-7.049, -0.736, 13.847], [-8.104, -10.695, 14.581], [-8.451, -3.221, 14.621], [-4.427, -6.95, 14.623], [-5.674, -4.138, 15.29], [-9.425, -7.98, 15.248], [-1.53, -0.615, 15.42], [-3.584, -2.398, 15.516], [-7.482, -6.141, 15.388], [-11.227, -9.955, 15.718], [-2.414, -5.174, 16.376], [-6.312, -1.406, 16.548], [-6.403, -8.745, 16.521], [-5.474, -6.056, 17.248], [-1.492, -2.34, 17.456], [-9.164, -9.55, 17.434], [-3.387, -7.816, 17.286], [-7.478, -4.28, 17.336], [-3.421, -0.459, 17.37], [-4.375, -3.267, 18.257], [-4.463, -10.647, 18.351], [-8.363, -6.889, 18.42], [-5.241, -7.891, 19.272], [-9.256, -4.12, 19.418], [-5.339, -0.438, 19.299], [-3.471, -5.862, 19.076], [-7.152, -2.425, 19.238], [-7.228, -9.729, 19.335], [-6.26, -5.041, 20.236], [-2.534, -1.377, 20.239], [-10.259, -8.86, 20.25], [-9.599, -6.116, 21.135], [-5.39, -2.084, 21.424], [-5.454, -9.613, 21.342], [-7.328, -7.636, 21.015], [-3.569, -4.103, 21.082], [-7.482, -0.425, 20.971]]}}, {"contact_face": "(110)", "contact_strains_percent": [3.2, 3.2], "area_angstrom2": 43.5, "formula": "Er10Ge26Pt20Si26", "electron_barrier_eV": 0.77, "hole_barrier_eV": 0.26, "interface_energy_J_per_m2": 0.36, "rough_electron_barriers_at_the_semiconductors_upper_and_lower_faces_from_the_field_in_its_middle_eV": [0.69, 0.85], "k_mesh": [6, 4, 1], "largest_force_eV_per_angstrom": 0.103, "relaxation_settled": true, "thickest_mixed_layer_angstrom": 1.7, "contact_atoms": 30, "contact_atoms_over_3.6_angstrom_from_the_semiconductors": 16, "structure_from_the_learned_potential": {"lattice_angstrom": [[0.0, 5.545, 0.0], [-7.841, 0.0, 0.0], [-2.393, 1.744, 38.339]], "species": ["Pt", "Er", "Pt", "Er", "Pt", "Pt", "Ge", "Si", "Er", "Si", "Pt", "Ge", "Ge", "Ge", "Si", "Si", "Si", "Si", "Ge", "Ge", "Si", "Si", "Ge", "Ge", "Si", "Si", "Ge", "Ge", "Si", "Si", "Ge", "Ge", "Si", "Si", "Ge", "Ge", "Si", "Si", "Ge", "Ge", "Si", "Si", "Ge", "Ge", "Si", "Si", "Ge", "Ge", "Si", "Ge", "Si", "Ge", "Ge", "Si", "Ge", "Si", "Ge", "Ge", "Si", "Pt", "Er", "Si", "Pt", "Pt", "Er", "Pt", "Pt", "Er", "Pt", "Pt", "Er", "Pt", "Er", "Pt", "Pt", "Pt", "Er", "Pt", "Er", "Pt", "Pt", "Pt"], "cartesian_positions_angstrom": [[-4.626, 5.459, -15.338], [-1.826, 1.176, -15.294], [-4.763, 2.644, -15.048], [-7.624, 3.796, -14.986], [-2.569, 4.174, -13.806], [-6.789, 0.919, -13.693], [-5.319, 4.292, -13.091], [-0.924, 5.578, -12.711], [-3.9, 1.402, -12.441], [-6.765, 2.524, -11.944], [-0.959, 3.579, -11.425], [-3.504, 3.996, -11.312], [-1.735, 1.559, -9.914], [-6.005, 1.295, -9.92], [-0.119, 5.27, -9.913], [-3.82, 0.2, -9.724], [-5.905, 2.75, -7.942], [-1.935, 2.769, -7.834], [-3.91, 4.165, -7.866], [-7.843, 4.159, -7.799], [-3.931, -0.011, -5.884], [0.017, 0.022, -5.874], [-5.864, 1.414, -5.915], [-1.97, 1.377, -5.88], [-1.96, 2.772, -3.921], [-5.881, 2.772, -3.921], [-3.921, 4.158, -3.921], [0.0, 4.158, -3.921], [0.0, 0.0, -1.96], [-3.921, 0.0, -1.96], [-1.96, 1.386, -1.96], [-5.881, 1.386, -1.96], [-5.881, 2.772, 0.0], [-1.96, 2.772, 0.0], [0.0, 4.158, 0.0], [-3.921, 4.158, 0.0], [-3.921, 0.0, 1.96], [0.0, 0.0, 1.96], [-5.881, 1.386, 1.96], [-1.96, 1.386, 1.96], [-1.96, 2.772, 3.921], [-5.881, 2.772, 3.921], [-3.921, 4.158, 3.921], [0.0, 4.158, 3.921], [-0.004, -0.025, 5.921], [-3.926, 0.009, 5.877], [-1.948, 1.368, 5.867], [-5.898, 1.392, 5.881], [-5.904, 2.824, 7.813], [-3.888, 4.122, 7.803], [-1.949, 2.744, 7.828], [-0.034, 4.189, 7.948], [-5.894, 1.309, 9.618], [-3.967, 5.492, 9.754], [-1.959, 1.434, 9.816], [-7.848, 5.53, 10.011], [-1.936, 3.282, 11.713], [-4.464, 4.23, 11.825], [-5.371, 2.043, 11.809], [-7.809, 4.746, 12.233], [-2.489, 0.524, 12.75], [-7.341, 1.439, 12.861], [-5.289, 0.296, 13.636], [-1.029, 2.785, 14.006], [-5.764, 3.094, 14.786], [-3.058, 4.439, 15.283], [-3.212, 1.637, 15.372], [-0.174, 0.135, 15.425], [-1.227, 2.96, 16.658], [-5.238, 0.143, 16.425], [-2.303, 0.179, 17.922], [-7.108, 1.552, 17.917], [-4.234, 2.96, 17.846], [-7.093, 4.318, 17.944], [-5.078, 0.21, 19.132], [-1.175, 2.921, 19.304], [-6.204, 2.978, 20.476], [-3.223, 4.261, 20.474], [-0.259, 0.202, 20.549], [-3.129, 1.484, 20.573], [-1.31, 3.003, 21.954], [-5.128, 0.088, 21.832]]}, "structure_relaxed_in_r2scan": {"lattice_angstrom": [[0.0, 5.545, 0.0], [-7.841, 0.0, 0.0], [-2.414, 1.715, 38.197]], "species": ["Pt", "Er", "Pt", "Er", "Pt", "Pt", "Ge", "Si", "Er", "Si", "Pt", "Ge", "Ge", "Ge", "Si", "Si", "Si", "Si", "Ge", "Ge", "Si", "Si", "Ge", "Ge", "Si", "Si", "Ge", "Ge", "Si", "Si", "Ge", "Ge", "Si", "Si", "Ge", "Ge", "Si", "Si", "Ge", "Ge", "Si", "Si", "Ge", "Ge", "Si", "Si", "Ge", "Ge", "Si", "Ge", "Si", "Ge", "Ge", "Si", "Ge", "Si", "Ge", "Ge", "Si", "Pt", "Er", "Si", "Pt", "Pt", "Er", "Pt", "Pt", "Er", "Pt", "Pt", "Er", "Pt", "Er", "Pt", "Pt", "Pt", "Er", "Pt", "Er", "Pt", "Pt", "Pt"], "cartesian_positions_angstrom": [[-4.574, 5.484, -15.342], [-1.812, 1.174, -15.294], [-4.76, 2.654, -14.998], [-7.612, 3.751, -14.977], [-2.548, 4.11, -13.781], [-6.764, 0.878, -13.711], [-5.284, 4.294, -13.064], [-0.92, 5.575, -12.786], [-3.881, 1.399, -12.448], [-6.805, 2.514, -11.965], [-0.957, 3.648, -11.413], [-3.484, 3.944, -11.27], [-1.761, 1.582, -9.903], [-6.028, 1.269, -9.939], [-0.165, 5.286, -9.871], [-3.833, 0.196, -9.739], [-5.912, 2.737, -7.951], [-1.95, 2.782, -7.826], [-3.928, 4.175, -7.865], [-7.846, 4.153, -7.783], [-3.938, -0.009, -5.879], [0.017, 0.025, -5.867], [-5.868, 1.415, -5.914], [-1.978, 1.376, -5.884], [-1.96, 2.772, -3.921], [-5.881, 2.772, -3.921], [-3.921, 4.158, -3.921], [0.0, 4.158, -3.921], [0.0, 0.0, -1.96], [-3.921, 0.0, -1.96], [-1.96, 1.386, -1.96], [-5.881, 1.386, -1.96], [-5.881, 2.772, 0.0], [-1.96, 2.772, 0.0], [0.0, 4.158, 0.0], [-3.921, 4.158, 0.0], [-3.921, 0.0, 1.96], [0.0, 0.0, 1.96], [-5.881, 1.386, 1.96], [-1.96, 1.386, 1.96], [-1.96, 2.772, 3.921], [-5.881, 2.772, 3.921], [-3.921, 4.158, 3.921], [0.0, 4.158, 3.921], [-0.009, -0.021, 5.924], [-3.929, 0.014, 5.88], [-1.953, 1.373, 5.871], [-5.906, 1.401, 5.896], [-5.912, 2.843, 7.827], [-3.894, 4.134, 7.811], [-1.965, 2.745, 7.832], [-0.055, 4.201, 7.962], [-5.912, 1.335, 9.646], [-4.002, 5.506, 9.757], [-1.986, 1.446, 9.848], [-7.873, 5.548, 10.02], [-1.975, 3.298, 11.708], [-4.457, 4.254, 11.827], [-5.333, 2.056, 11.84], [-7.816, 4.768, 12.272], [-2.48, 0.519, 12.827], [-7.309, 1.451, 12.898], [-5.278, 0.303, 13.65], [-1.051, 2.776, 13.969], [-5.71, 3.142, 14.76], [-3.018, 4.416, 15.324], [-3.213, 1.623, 15.384], [-0.149, 0.125, 15.435], [-1.165, 2.902, 16.59], [-5.21, 0.115, 16.426], [-2.313, 0.163, 17.898], [-7.127, 1.51, 17.926], [-4.213, 2.946, 17.797], [-7.071, 4.272, 17.889], [-5.067, 0.2, 19.088], [-1.213, 2.968, 19.207], [-6.219, 2.976, 20.37], [-3.247, 4.216, 20.423], [-0.222, 0.22, 20.46], [-3.084, 1.431, 20.51], [-1.263, 3.015, 21.831], [-5.129, 0.048, 21.748]]}}, {"contact_face": "(100)", "contact_strains_percent": [3.2, -2.7], "area_angstrom2": 87.0, "formula": "Er26Ge51Pt50Si51", "electron_barrier_eV": 0.71, "hole_barrier_eV": 0.32, "interface_energy_J_per_m2": 0.42, "k_mesh": [6, 2, 1], "largest_force_eV_per_angstrom": 0.047, "relaxation_settled": true, "thickest_mixed_layer_angstrom": 2.5, "contact_atoms": 76, "contact_atoms_over_3.6_angstrom_from_the_semiconductors": 46, "structure_from_the_learned_potential": {"lattice_angstrom": [[0.0, 5.545, 0.0], [-15.682, 0.0, 0.0], [2.523, -1.394, 41.002]], "species": ["Er", "Er", "Er", "Pt", "Pt", "Pt", "Pt", "Pt", "Pt", "Er", "Er", "Er", "Si", "Pt", "Pt", "Pt", "Pt", "Si", "Ge", "Ge", "Si", "Si", "Ge", "Pt", "Ge", "Er", "Pt", "Pt", "Ge", "Si", "Si", "Ge", "Ge", "Si", "Si", "Ge", "Si", "Ge", "Si", "Si", "Ge", "Ge", "Si", "Ge", "Si", "Si", "Si", "Si", "Ge", "Ge", "Ge", "Ge", "Si", "Si", "Si", "Si", "Ge", "Ge", "Ge", "Ge", "Si", "Si", "Si", "Si", "Ge", "Ge", "Ge", "Ge", "Si", "Si", "Si", "Si", "Ge", "Ge", "Ge", "Ge", "Si", "Si", "Si", "Si", "Ge", "Ge", "Ge", "Ge", "Si", "Si", "Si", "Si", "Ge", "Ge", "Ge", "Ge", "Si", "Si", "Si", "Si", "Ge", "Ge", "Ge", "Ge", "Ge", "Si", "Si", "Ge", "Ge", "Si", "Si", "Ge", "Si", "Ge", "Si", "Si", "Ge", "Ge", "Ge", "Si", "Pt", "Er", "Si", "Ge", "Ge", "Ge", "Si", "Si", "Er", "Er", "Er", "Pt", "Pt", "Pt", "Pt", "Pt", "Pt", "Er", "Er", "Er", "Pt", "Pt", "Pt", "Pt", "Pt", "Pt", "Er", "Er", "Er", "Pt", "Pt", "Pt", "Pt", "Pt", "Pt", "Er", "Er", "Er", "Pt", "Pt", "Pt", "Pt", "Pt", "Pt", "Er", "Er", "Er", "Pt", "Pt", "Pt", "Pt", "Pt", "Pt", "Er", "Er", "Er", "Pt", "Pt", "Pt", "Pt", "Pt", "Pt"], "cartesian_positions_angstrom": [[-3.283, 0.304, -16.576], [-8.558, 0.295, -16.427], [-13.767, 0.438, -16.451], [-0.764, 1.803, -15.744], [-11.27, 4.612, -15.491], [-11.239, 1.777, -15.514], [-5.787, 4.497, -15.435], [-5.83, 1.705, -15.414], [-0.576, 4.54, -15.569], [-8.5, 3.02, -14.472], [-3.22, 3.059, -14.454], [-13.711, 3.221, -14.524], [-1.632, 0.502, -14.024], [-7.528, 0.185, -13.714], [-3.904, 0.164, -13.674], [-12.974, 0.582, -13.545], [-10.247, 0.447, -13.34], [-5.79, 1.727, -13.061], [-15.273, 5.369, -13.099], [-11.85, 4.208, -11.965], [-13.844, 2.324, -11.813], [-10.25, 2.291, -11.892], [-8.755, 4.583, -11.852], [-7.734, 2.269, -11.684], [-2.765, 4.16, -11.676], [-5.732, 4.447, -11.633], [-0.301, 3.543, -11.59], [-3.988, 1.967, -11.503], [-1.594, 1.691, -10.06], [-0.024, 5.3, -9.971], [-3.564, 0.138, -9.923], [-5.937, 1.565, -9.904], [-13.707, 1.149, -9.764], [-7.946, 0.096, -9.803], [-11.758, 5.353, -9.793], [-9.941, 1.413, -9.675], [-13.776, 2.674, -7.876], [-3.834, 4.249, -7.922], [-1.918, 2.761, -7.899], [-5.84, 2.859, -7.88], [-7.855, 4.179, -7.853], [-11.818, 4.074, -7.794], [-9.826, 2.791, -7.761], [0.0, 4.152, -7.847], [-11.788, -0.016, -5.879], [-7.818, 0.011, -5.884], [-3.906, 0.008, -5.897], [-0.004, -0.009, -5.89], [-13.737, 1.376, -5.867], [-9.801, 1.354, -5.854], [-5.856, 1.422, -5.917], [-1.955, 1.399, -5.906], [-9.802, 2.772, -3.921], [-5.881, 2.772, -3.921], [-1.96, 2.772, -3.921], [-13.722, 2.772, -3.921], [-11.762, 4.158, -3.921], [-7.841, 4.158, -3.921], [-3.921, 4.158, -3.921], [0.0, 4.158, -3.921], [-7.841, 0.0, -1.96], [-3.921, 0.0, -1.96], [0.0, 0.0, -1.96], [-11.762, 0.0, -1.96], [-9.802, 1.386, -1.96], [-5.881, 1.386, -1.96], [-1.96, 1.386, -1.96], [-13.722, 1.386, -1.96], [-5.881, 2.772, 0.0], [-1.96, 2.772, 0.0], [-13.722, 2.772, 0.0], [-9.802, 2.772, 0.0], [-7.841, 4.158, 0.0], [-3.921, 4.158, 0.0], [0.0, 4.158, 0.0], [-11.762, 4.158, 0.0], [-3.921, 0.0, 1.96], [0.0, 0.0, 1.96], [-11.762, 0.0, 1.96], [-7.841, 0.0, 1.96], [-5.881, 1.386, 1.96], [-1.96, 1.386, 1.96], [-13.722, 1.386, 1.96], [-9.802, 1.386, 1.96], [-1.96, 2.772, 3.921], [-13.722, 2.772, 3.921], [-9.802, 2.772, 3.921], [-5.881, 2.772, 3.921], [-3.921, 4.158, 3.921], [0.0, 4.158, 3.921], [-11.762, 4.158, 3.921], [-7.841, 4.158, 3.921], [-0.014, -0.059, 5.971], [-11.779, 0.031, 5.824], [-7.845, -0.011, 5.883], [-3.899, 0.021, 5.905], [-1.929, 1.406, 5.93], [-13.77, 1.369, 5.88], [-9.785, 1.36, 5.829], [-5.886, 1.393, 5.885], [-11.766, 4.071, 7.645], [-5.922, 2.883, 7.778], [-9.834, 2.691, 7.792], [-3.902, 4.17, 7.875], [-7.94, 4.183, 7.87], [-13.695, 2.706, 7.866], [-1.92, 2.755, 7.975], [-15.607, 4.19, 8.064], [-11.677, 5.21, 9.692], [-5.985, 1.502, 9.682], [-7.942, 0.123, 9.802], [-4.069, 0.066, 9.818], [-10.015, 1.419, 9.837], [-13.295, 1.497, 9.93], [-2.013, 1.45, 10.043], [-15.44, 0.247, 10.083], [-11.416, 3.209, 11.057], [-1.884, 4.154, 11.046], [-6.115, 2.491, 11.87], [-7.578, 4.557, 11.943], [-4.527, 4.492, 12.106], [-12.756, 4.772, 12.33], [-15.191, 4.751, 12.362], [-10.058, 4.531, 12.46], [-8.938, 1.812, 12.787], [-13.837, 1.953, 12.936], [-3.326, 1.753, 12.947], [-6.134, 0.572, 13.373], [-0.773, 3.233, 13.75], [-0.722, 0.492, 13.913], [-11.271, 0.479, 13.93], [-11.294, 3.236, 14.103], [-5.93, 3.468, 14.236], [-3.341, 4.602, 14.9], [-8.551, 4.593, 14.999], [-13.912, 4.648, 15.116], [-7.428, 1.713, 15.647], [-2.222, 1.9, 15.691], [-12.682, 1.735, 15.861], [-4.835, 1.61, 15.826], [-15.3, 1.944, 15.956], [-10.031, 1.737, 15.988], [-5.949, 4.589, 16.931], [-0.829, 4.57, 16.936], [-11.211, 4.565, 16.898], [-3.465, 3.143, 17.768], [-13.803, 3.191, 17.825], [-8.498, 3.146, 17.736], [-3.367, 0.402, 17.73], [-13.972, 0.43, 17.839], [-8.515, 0.394, 17.799], [-5.983, 1.788, 18.726], [-0.83, 1.795, 18.739], [-11.193, 1.794, 18.716], [-2.071, 4.576, 19.638], [-12.523, 4.654, 19.692], [-7.299, 4.505, 19.785], [-4.679, 4.601, 19.762], [-15.141, 4.465, 19.775], [-9.908, 4.499, 19.611], [-3.405, 1.753, 20.749], [-13.813, 1.814, 20.655], [-8.545, 1.776, 20.711], [-0.775, 0.389, 21.611], [-11.109, 0.419, 21.555], [-6.026, 0.373, 21.736], [-0.945, 3.152, 21.614], [-11.207, 3.192, 21.58], [-5.952, 3.135, 21.712], [-3.408, 4.517, 22.592], [-13.784, 4.583, 22.476], [-8.616, 4.552, 22.574], [-14.984, 1.952, 23.326], [-9.751, 1.815, 23.422], [-4.54, 1.711, 23.589], [-1.908, 1.66, 23.7], [-12.359, 1.739, 23.55], [-7.163, 1.798, 23.783]]}, "structure_relaxed_in_r2scan": {"lattice_angstrom": [[0.0, 5.545, 0.0], [-15.682, 0.0, 0.0], [2.503, -1.383, 40.789]], "species": ["Er", "Er", "Er", "Pt", "Pt", "Pt", "Pt", "Pt", "Pt", "Er", "Er", "Er", "Si", "Pt", "Pt", "Pt", "Pt", "Si", "Ge", "Ge", "Si", "Si", "Ge", "Pt", "Ge", "Er", "Pt", "Pt", "Ge", "Si", "Si", "Ge", "Ge", "Si", "Si", "Ge", "Si", "Ge", "Si", "Si", "Ge", "Ge", "Si", "Ge", "Si", "Si", "Si", "Si", "Ge", "Ge", "Ge", "Ge", "Si", "Si", "Si", "Si", "Ge", "Ge", "Ge", "Ge", "Si", "Si", "Si", "Si", "Ge", "Ge", "Ge", "Ge", "Si", "Si", "Si", "Si", "Ge", "Ge", "Ge", "Ge", "Si", "Si", "Si", "Si", "Ge", "Ge", "Ge", "Ge", "Si", "Si", "Si", "Si", "Ge", "Ge", "Ge", "Ge", "Si", "Si", "Si", "Si", "Ge", "Ge", "Ge", "Ge", "Ge", "Si", "Si", "Ge", "Ge", "Si", "Si", "Ge", "Si", "Ge", "Si", "Si", "Ge", "Ge", "Ge", "Si", "Pt", "Er", "Si", "Ge", "Ge", "Ge", "Si", "Si", "Er", "Er", "Er", "Pt", "Pt", "Pt", "Pt", "Pt", "Pt", "Er", "Er", "Er", "Pt", "Pt", "Pt", "Pt", "Pt", "Pt", "Er", "Er", "Er", "Pt", "Pt", "Pt", "Pt", "Pt", "Pt", "Er", "Er", "Er", "Pt", "Pt", "Pt", "Pt", "Pt", "Pt", "Er", "Er", "Er", "Pt", "Pt", "Pt", "Pt", "Pt", "Pt", "Er", "Er", "Er", "Pt", "Pt", "Pt", "Pt", "Pt", "Pt"], "cartesian_positions_angstrom": [[-3.275, 0.294, -16.514], [-8.603, 0.332, -16.366], [-13.784, 0.474, -16.387], [-0.781, 1.824, -15.687], [-11.272, 4.677, -15.463], [-11.198, 1.839, -15.432], [-5.747, 4.504, -15.451], [-5.821, 1.678, -15.374], [-0.612, 4.542, -15.525], [-8.408, 3.03, -14.461], [-3.279, 3.07, -14.459], [-13.597, 3.27, -14.518], [-1.649, 0.548, -13.98], [-7.512, 0.149, -13.715], [-3.914, 0.145, -13.609], [-13.004, 0.597, -13.586], [-10.231, 0.444, -13.294], [-5.764, 1.68, -13.026], [-15.292, 5.317, -13.128], [-11.823, 4.214, -11.975], [-13.898, 2.321, -11.856], [-10.2, 2.324, -11.89], [-8.752, 4.574, -11.821], [-7.681, 2.223, -11.679], [-2.784, 4.215, -11.648], [-5.774, 4.445, -11.57], [-0.334, 3.569, -11.552], [-3.976, 2.025, -11.48], [-1.616, 1.707, -10.042], [-0.059, 5.308, -9.952], [-3.617, 0.155, -9.88], [-5.934, 1.538, -9.869], [-13.73, 1.156, -9.794], [-7.934, 0.06, -9.772], [-11.769, 5.355, -9.801], [-9.937, 1.396, -9.686], [-13.778, 2.67, -7.882], [-3.85, 4.25, -7.891], [-1.935, 2.763, -7.879], [-5.847, 2.849, -7.852], [-7.862, 4.165, -7.839], [-11.826, 4.077, -7.808], [-9.832, 2.785, -7.77], [-0.006, 4.145, -7.841], [-11.792, -0.02, -5.886], [-7.827, 0.01, -5.88], [-3.91, 0.015, -5.878], [0.001, -0.006, -5.886], [-13.738, 1.38, -5.872], [-9.809, 1.357, -5.86], [-5.863, 1.41, -5.897], [-1.958, 1.394, -5.9], [-9.802, 2.772, -3.921], [-5.881, 2.772, -3.921], [-1.96, 2.772, -3.921], [-13.722, 2.772, -3.921], [-11.762, 4.158, -3.921], [-7.841, 4.158, -3.921], [-3.921, 4.158, -3.921], [0.0, 4.158, -3.921], [-7.841, 0.0, -1.96], [-3.921, 0.0, -1.96], [0.0, 0.0, -1.96], [-11.762, 0.0, -1.96], [-9.802, 1.386, -1.96], [-5.881, 1.386, -1.96], [-1.96, 1.386, -1.96], [-13.722, 1.386, -1.96], [-5.881, 2.772, 0.0], [-1.96, 2.772, 0.0], [-13.722, 2.772, 0.0], [-9.802, 2.772, 0.0], [-7.841, 4.158, 0.0], [-3.921, 4.158, 0.0], [0.0, 4.158, 0.0], [-11.762, 4.158, 0.0], [-3.921, 0.0, 1.96], [0.0, 0.0, 1.96], [-11.762, 0.0, 1.96], [-7.841, 0.0, 1.96], [-5.881, 1.386, 1.96], [-1.96, 1.386, 1.96], [-13.722, 1.386, 1.96], [-9.802, 1.386, 1.96], [-1.96, 2.772, 3.921], [-13.722, 2.772, 3.921], [-9.802, 2.772, 3.921], [-5.881, 2.772, 3.921], [-3.921, 4.158, 3.921], [0.0, 4.158, 3.921], [-11.762, 4.158, 3.921], [-7.841, 4.158, 3.921], [-0.002, -0.051, 5.958], [-11.772, 0.01, 5.851], [-7.847, -0.01, 5.882], [-3.893, 0.022, 5.898], [-1.922, 1.406, 5.927], [-13.754, 1.374, 5.894], [-9.79, 1.362, 5.84], [-5.886, 1.389, 5.882], [-11.753, 4.069, 7.708], [-5.904, 2.864, 7.783], [-9.812, 2.681, 7.808], [-3.895, 4.17, 7.87], [-7.918, 4.182, 7.874], [-13.692, 2.697, 7.892], [-1.93, 2.737, 7.974], [-15.617, 4.183, 8.054], [-11.666, 5.224, 9.762], [-5.937, 1.492, 9.695], [-7.89, 0.112, 9.811], [-4.04, 0.055, 9.811], [-9.97, 1.429, 9.87], [-13.337, 1.476, 9.96], [-1.997, 1.468, 10.083], [-15.463, 0.184, 10.071], [-11.373, 3.197, 11.105], [-1.904, 4.186, 11.162], [-6.083, 2.531, 11.853], [-7.564, 4.573, 11.974], [-4.53, 4.505, 12.122], [-12.742, 4.745, 12.37], [-15.19, 4.73, 12.393], [-10.016, 4.524, 12.483], [-8.907, 1.847, 12.879], [-13.854, 1.922, 12.966], [-3.292, 1.778, 13.019], [-6.113, 0.633, 13.356], [-0.76, 3.221, 13.761], [-0.753, 0.469, 13.924], [-11.214, 0.456, 13.928], [-11.312, 3.221, 14.084], [-6.014, 3.624, 14.274], [-3.354, 4.619, 14.925], [-8.59, 4.65, 15.033], [-13.911, 4.624, 15.079], [-7.44, 1.757, 15.601], [-2.232, 1.912, 15.671], [-12.707, 1.697, 15.794], [-4.853, 1.658, 15.733], [-15.312, 1.947, 15.936], [-10.057, 1.776, 15.981], [-5.966, 4.664, 16.922], [-0.854, 4.567, 16.881], [-11.235, 4.571, 16.859], [-3.514, 3.173, 17.69], [-13.759, 3.169, 17.758], [-8.492, 3.172, 17.674], [-3.391, 0.439, 17.659], [-13.992, 0.397, 17.756], [-8.49, 0.428, 17.752], [-5.999, 1.857, 18.687], [-0.826, 1.792, 18.659], [-11.205, 1.809, 18.644], [-2.087, 4.596, 19.52], [-12.556, 4.684, 19.639], [-7.333, 4.499, 19.745], [-4.708, 4.663, 19.68], [-15.158, 4.408, 19.681], [-9.949, 4.514, 19.492], [-3.428, 1.747, 20.634], [-13.82, 1.827, 20.553], [-8.551, 1.794, 20.617], [-0.769, 0.374, 21.49], [-11.103, 0.467, 21.441], [-6.07, 0.372, 21.666], [-1.02, 3.134, 21.489], [-11.22, 3.229, 21.5], [-5.93, 3.127, 21.589], [-3.434, 4.504, 22.494], [-13.806, 4.601, 22.358], [-8.655, 4.58, 22.472], [-14.962, 1.982, 23.153], [-9.731, 1.82, 23.289], [-4.525, 1.708, 23.439], [-1.891, 1.626, 23.554], [-12.349, 1.755, 23.448], [-7.146, 1.862, 23.669]]}}], "notes_on_the_results": {"notes": ["in all of its cells the two crystals have mixed, so the interface isn't abrupt: the barrier there is that of the mixed layer found, and not of the contact's own crystal and face, and the interface energy includes the heat of that reaction, as far as this thin cell and short search let it go", "the search could add or remove atoms at the chemical potentials given, as if from a reservoir, and the interface energy includes what that gained; had the two crystals been their only source, with pure elements left over, the same cells would give 0.41 J/m², or less if those elements reacted in turn"]}, "run_times": ["structure search with the learned potential PET-MAD, 3 runs (82 to 178 atoms): 557 to 1,196 s each on 16 vCPUs (AMD EPYC).", "r²SCAN relaxation in our DFT code, 3 runs (82 to 178 atoms): 54 to 278 s each on 16 vCPUs (AMD EPYC).", "r²SCAN single point in our DFT code (167 atoms): 904 s on 16 vCPUs (AMD EPYC).", "r²SCAN single point in our DFT code (82 atoms): 85 s on 16 vCPUs (AMD EPYC).", "r²SCAN single point in our DFT code (178 atoms): 267 s on 60 vCPUs (AMD EPYC)."]}